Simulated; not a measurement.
{"series": "Adatoms on one layer of pseudomorphic Pd on Mo(110)", "what_changes": "the adatom", "about": "These values are gathered from the members' own records, and the series may have further members that aren't given here. A pair of members is compared in the methods that have both. The methods disagree on it if two put it in opposite orders, each by more than any stated margin, and it's otherwise too close to tell if one is within that margin. Signs are counted likewise. A percentage is null where the mean size is within the margin. Agreement between methods doesn't show that they're right.", "quantities": [{"quantity": "barrier for hopping, in the easiest direction, in eV", "methods_and_checks": ["Plane-wave PAW in the DFT code. Sites and paths were searched on a learned potential that was corrected to each member's first method, and were converged in every semilocal one, while any hybrid's values are single points. A barrier for hopping is the highest saddle on the lowest route that was found from the adatom's lowest site to a copy of it, less that site's energy. On flat faces, mostly of metals, r²SCAN+rVV10's barriers have a median error of 26% against 87 measurements, which misses our mark of 20%. No strained, capped, alloyed or partly covered metal was among them."], "members": [{"member": "Co", "r²SCAN+rVV10": 0.364, "PBEsol": 0.484, "RPBE": 0.304}, {"member": "Cu", "r²SCAN+rVV10": 0.319, "PBEsol": 0.329, "RPBE": 0.231}, {"member": "Mo", "note": "Its own record lists a doubt.", "r²SCAN+rVV10": 0.309, "PBEsol": 0.689, "RPBE": 0.325}, {"member": "Ru", "r²SCAN+rVV10": 0.451, "PBEsol": 0.587, "RPBE": 0.416}, {"member": "Pd", "r²SCAN+rVV10": 0.345, "PBEsol": 0.364, "RPBE": 0.264}, {"member": "W", "note": "Its own record lists a doubt, and the adatom is only metastable on the surface. A rearranged structure has an adsorption energy of -6.63 eV in r²SCAN+rVV10.", "r²SCAN+rVV10": 0.92, "PBEsol": 1.059, "RPBE": 0.856}], "agreement": {"margin": 0.02, "all methods": {"on_each_member's_sign": {"agree": 6, "disagree": 0}, "on_each_pair's_order": {"agree": 10, "disagree": 3, "too_close_to_tell": 2}}, "PBEsol against r²SCAN+rVV10": {"on_each_member's_sign": {"agree": 6, "disagree": 0}, "on_each_pair's_order": {"agree": 10, "disagree": 3, "too_close_to_tell": 2}, "mean_difference": 0.134, "mean_absolute_difference_as_percent_of_the_mean_size": 29.7, "mean_absolute_difference_in_changes_between_members_as_percent_of_their_mean_size": 64.1}, "RPBE against r²SCAN+rVV10": {"on_each_member's_sign": {"agree": 6, "disagree": 0}, "on_each_pair's_order": {"agree": 11, "disagree": 2, "too_close_to_tell": 2}, "mean_difference": -0.052, "mean_absolute_difference_as_percent_of_the_mean_size": 12.7, "mean_absolute_difference_in_changes_between_members_as_percent_of_their_mean_size": 19.1}}}, {"quantity": "adsorption energy, in eV", "methods_and_checks": ["Plane-wave PAW in the DFT code. Sites and paths were searched on a learned potential that was corrected to each member's first method, and were converged in every semilocal one, while any hybrid's values are single points. An adsorption energy is from the clean slab and the free atom, and is negative where the atom binds. Against 26 measured adsorption energies of metal atoms, nearly all on metals, r²SCAN+rVV10's median error is 26% (0.53 eV; always guessing the measured median gives 15%), and it binds too strongly in 21. That misses our mark of 10%."], "members": [{"member": "Co", "r²SCAN+rVV10": -3.225, "PBEsol": -3.641, "RPBE": -2.463}, {"member": "Cu", "r²SCAN+rVV10": -3.157, "PBEsol": -3.152, "RPBE": -2.27}, {"member": "Mo", "note": "Its own record lists a doubt.", "r²SCAN+rVV10": -2.669, "PBEsol": -3.535, "RPBE": -2.22}, {"member": "Ru", "r²SCAN+rVV10": -3.585, "PBEsol": -4.285, "RPBE": -2.882}, {"member": "Pd", "r²SCAN+rVV10": -3.364, "PBEsol": -3.362, "RPBE": -2.302}, {"member": "W", "note": "Its own record lists a doubt, and the adatom is only metastable on the surface. A rearranged structure has an adsorption energy of -6.63 eV in r²SCAN+rVV10.", "r²SCAN+rVV10": -4.092, "PBEsol": -5.05, "RPBE": -3.557}], "agreement": {"margin": 0.02, "all methods": {"on_each_member's_sign": {"agree": 6, "disagree": 0}, "on_each_pair's_order": {"agree": 12, "disagree": 3}}, "PBEsol against r²SCAN+rVV10": {"on_each_member's_sign": {"agree": 6, "disagree": 0}, "on_each_pair's_order": {"agree": 12, "disagree": 3}, "mean_difference": -0.489, "mean_absolute_difference_as_percent_of_the_mean_size": 14.7, "mean_absolute_difference_in_changes_between_members_as_percent_of_their_mean_size": 90.2}, "RPBE against r²SCAN+rVV10": {"on_each_member's_sign": {"agree": 6, "disagree": 0}, "on_each_pair's_order": {"agree": 14, "disagree": 1}, "mean_difference": 0.733, "mean_absolute_difference_as_percent_of_the_mean_size": 21.9, "mean_absolute_difference_in_changes_between_members_as_percent_of_their_mean_size": 49.0}}}, {"quantity": "barrier for exchange with a surface atom, in eV", "methods_and_checks": ["Plane-wave PAW in the DFT code. Sites and paths were searched on a learned potential that was corrected to each member's first method, and were converged in every semilocal one, while any hybrid's values are single points. In an exchange the adatom takes a surface atom's place, and that atom becomes the adatom. On flat faces, mostly of metals, r²SCAN+rVV10's barriers have a median error of 26% against 87 measurements, which misses our mark of 20%. No strained, capped, alloyed or partly covered metal was among them."], "members": [{"member": "Mo", "note": "Its own record lists a doubt.", "r²SCAN+rVV10": 0.754, "PBEsol": 0.326, "RPBE": 0.614}, {"member": "Ru", "r²SCAN+rVV10": 0.962, "PBEsol": 0.665, "RPBE": 1.017}, {"member": "W", "note": "Its own record lists a doubt, and the adatom is only metastable on the surface. A rearranged structure has an adsorption energy of -6.63 eV in r²SCAN+rVV10.", "r²SCAN+rVV10": 0.307, "PBEsol": 0.205, "RPBE": 0.357}], "agreement": {"margin": 0.02, "all methods": {"on_each_member's_sign": {"agree": 3, "disagree": 0}, "on_each_pair's_order": {"agree": 3, "disagree": 0}}, "PBEsol against r²SCAN+rVV10": {"on_each_member's_sign": {"agree": 3, "disagree": 0}, "on_each_pair's_order": {"agree": 3, "disagree": 0}, "mean_difference": -0.276, "mean_absolute_difference_as_percent_of_the_mean_size": 40.9, "mean_absolute_difference_in_changes_between_members_as_percent_of_their_mean_size": 49.8}, "RPBE against r²SCAN+rVV10": {"on_each_member's_sign": {"agree": 3, "disagree": 0}, "on_each_pair's_order": {"agree": 3, "disagree": 0}, "mean_difference": -0.0117, "mean_absolute_difference_as_percent_of_the_mean_size": 12.1, "mean_absolute_difference_in_changes_between_members_as_percent_of_their_mean_size": 29.8}}}]}